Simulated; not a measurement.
{"material": "amorphous Sr₀.₆Sc₀.₄O₁.₂ on 4H-SiC", "family": "amorphous insulators on GaN and silicon carbide", "design": {"channel": "4H-SiC", "host": "Sr", "guest": "Sc", "share": 0.4, "nitrogen": 0}, "what": "one periodic stack of amorphous Sr₀.₆Sc₀.₄O₁.₂ and 4H-SiC(0001), with two interfaces", "formula": "Sc18Sr27C120H24O66Si120", "method": "Quenched from the melt with the learned potential PET-MAD, and partly relaxed in r²SCAN with the channel's inner planes held. The barriers use this stack's line-up, HSE06 edges for the channel, and dielectric-dependent PBE0 edges for the vibrating glass. The channel is two mirrored halves, whose backs are capped with hydrogen and face each other across a gap.", "check_against_measurements": {"summary": "Barriers for holes were compared with 18 photoemission values from three groups, mostly of simple oxides on GaN. A change of insulator within one group's values was 0.63 eV off, against 1.03 eV for predicting no change, but among the metal oxides alone it was hardly better than predicting no change. Barriers for electrons failed the same check (1.6 eV off, no better than no change), and oxynitrides, the interface's own dipole and the other properties are unchecked.", "properties": {"barrier for holes": {"bar": "missed, with an error in a change of 0.63 eV, where 0.5 was allowed and predicting no change gives 1.03", "least_change_taken_as_resolved": "0.65 eV"}}, "failed": {"barrier for electrons": "an error in a change of 1.63 eV, against a bar of 0.50 and 1.60 for predicting no change"}}, "known_limit": "Against 12 measured cases on GaN and SiC, ten of this method's conduction edges were within about 0.8 eV, as often high as low. MgO's was about 3 eV too low, and that of an oxide of Al and Ti 1.5 eV too high. So a change in the barrier for electrons between insulators was no better than predicting none.", "caveats": ["By our own rule, a cell is partly crystallised if its cations' strongest Bragg peak is over half a perfect crystal's. Glassy ones have 0.15 to 0.4 of it, and some lie between.", "The hybrid's gaps of these glasses can miss those of real films by about 2 eV either way. Silica's is 9.9 eV against a measured 8.9 (Afanas'ev and Stesmans, 2000), and MgO's barriers on GaN are 2.3 eV for holes and 0.1 for electrons, against a measured 1.2 and 2.8 (Supardan and colleagues, 2019)."], "quench_ps": 14.1, "partly_crystallised": false, "strongest_bragg_peak_of_the_cations": 0.328, "barriers_ev": {"electrons": 0.702, "holes": 1.1}, "r2scan_gap_at_one_k_point_ev": 1.142, "largest_force_left_ev_angstrom": 0.084, "structure_from_learned_potential": {"lattice_angstrom": [[9.228, 5.328, 0.0], [-9.228, 5.328, 0.0], [0.0, 0.0, 48.326]], "sites_fractional": [["Si", 0.9967, 0.4972, 0.5677], ["Si", 0.1613, 0.8322, 0.5694], ["Si", 0.0009, 0.999, 0.5689], ["Si", 0.163, 0.3298, 0.5691], ["Si", 0.3282, 0.6664, 0.5679], ["Si", 0.3409, 0.1671, 0.5691], ["Si", 0.4977, 0.5046, 0.5691], ["Si", 0.6739, 0.8383, 0.5681], ["Si", 0.4978, 0.9988, 0.5586], ["Si", 0.6678, 0.3459, 0.5674], ["Si", 0.8336, 0.6658, 0.5664], ["Si", 0.8306, 0.1687, 0.5673], ["C", 0.164, 0.6678, 0.5551], ["C", 0.3292, 0.9966, 0.5541], ["C", 0.1699, 0.1655, 0.5559], ["C", 0.3298, 0.5004, 0.5553], ["C", 0.5013, 0.8318, 0.5546], ["C", 0.4991, 0.3381, 0.5548], ["C", 0.6662, 0.6684, 0.5548], ["C", 0.8361, 0.0035, 0.5546], ["C", 0.6633, 0.1712, 0.5542], ["C", 0.8344, 0.5011, 0.5531], ["C", 0.9996, 0.8343, 0.5542], ["C", 0.9988, 0.3322, 0.5543], ["Si", 0.1655, 0.6665, 0.5156], ["Si", 0.3312, 0.9993, 0.5144], ["Si", 0.1673, 0.1667, 0.5161], ["Si", 0.3322, 0.4994, 0.5158], ["Si", 0.5002, 0.8319, 0.5144], ["Si", 0.4995, 0.3348, 0.5155], ["Si", 0.6665, 0.6668, 0.5155], ["Si", 0.8347, 0.0006, 0.5154], ["Si", 0.6669, 0.1686, 0.5143], ["Si", 0.8335, 0.5003, 0.5147], ["Si", 1.0, 0.8335, 0.5153], ["Si", 0.0004, 0.3331, 0.5153], ["C", 0.1667, 0.5, 0.5021], ["C", 0.3333, 0.8333, 0.5021], ["C", 0.1667, 1.0, 0.5021], ["C", 0.3333, 0.3333, 0.5021], ["C", 0.5, 0.6667, 0.5021], ["C", 0.5, 0.1667, 0.5021], ["C", 0.6667, 0.5, 0.5021], ["C", 0.8333, 0.8333, 0.5021], ["C", 0.6667, 1.0, 0.5021], ["C", 0.8333, 0.3333, 0.5021], ["C", 0.0, 0.6667, 0.5021], ["C", 0.0, 0.1667, 0.5021], ["Si", 0.1667, 0.5, 0.4629], ["Si", 0.3333, 0.8333, 0.4629], ["Si", 0.1667, 1.0, 0.4629], ["Si", 0.3333, 0.3333, 0.4629], ["Si", 0.5, 0.6667, 0.4629], ["Si", 0.5, 0.1667, 0.4629], ["Si", 0.6667, 0.5, 0.4629], ["Si", 0.8333, 0.8333, 0.4629], ["Si", 0.6667, 1.0, 0.4629], ["Si", 0.8333, 0.3333, 0.4629], ["Si", 0.0, 0.6667, 0.4629], ["Si", 0.0, 0.1667, 0.4629], ["C", 0.1667, 0.6667, 0.4498], ["C", 0.3333, 0.0, 0.4498], ["C", 0.1667, 0.1667, 0.4498], ["C", 0.3333, 0.5, 0.4498], ["C", 0.5, 0.8333, 0.4498], ["C", 0.5, 0.3333, 0.4498], ["C", 0.6667, 0.6667, 0.4498], ["C", 0.8333, 0.0, 0.4498], ["C", 0.6667, 0.1667, 0.4498], ["C", 0.8333, 0.5, 0.4498], ["C", 0.0, 0.8333, 0.4498], ["C", 0.0, 0.3333, 0.4498], ["Si", 0.1667, 0.6667, 0.4108], ["Si", 0.3333, 0.0, 0.4108], ["Si", 0.1667, 0.1667, 0.4108], ["Si", 0.3333, 0.5, 0.4108], ["Si", 0.5, 0.8333, 0.4108], ["Si", 0.5, 0.3333, 0.4108], ["Si", 0.6667, 0.6667, 0.4108], ["Si", 0.8333, 0.0, 0.4108], ["Si", 0.6667, 0.1667, 0.4108], ["Si", 0.8333, 0.5, 0.4108], ["Si", 0.0, 0.8333, 0.4108], ["Si", 0.0, 0.3333, 0.4108], ["C", 1.0, 0.5, 0.3979], ["C", 0.1667, 0.8333, 0.3979], ["C", 0.0, 0.0, 0.3979], ["C", 0.1667, 0.3333, 0.3979], ["C", 0.3333, 0.6667, 0.3979], ["C", 0.3333, 0.1667, 0.3979], ["C", 0.5, 0.5, 0.3979], ["C", 0.6667, 0.8333, 0.3979], ["C", 0.5, 1.0, 0.3979], ["C", 0.6667, 0.3333, 0.3979], ["C", 0.8333, 0.6667, 0.3979], ["C", 0.8333, 0.1667, 0.3979], ["Si", 1.0, 0.5, 0.3587], ["Si", 0.1667, 0.8333, 0.3587], ["Si", 0.0, 0.0, 0.3587], ["Si", 0.1667, 0.3333, 0.3587], ["Si", 0.3333, 0.6667, 0.3587], ["Si", 0.3333, 0.1667, 0.3587], ["Si", 0.5, 0.5, 0.3587], ["Si", 0.6667, 0.8333, 0.3587], ["Si", 0.5, 1.0, 0.3587], ["Si", 0.6667, 0.3333, 0.3587], ["Si", 0.8333, 0.6667, 0.3587], ["Si", 0.8333, 0.1667, 0.3587], ["C", 0.1667, 0.6667, 0.3456], ["C", 0.3333, 0.0, 0.3456], ["C", 0.1667, 0.1667, 0.3456], ["C", 0.3333, 0.5, 0.3456], ["C", 0.5, 0.8333, 0.3456], ["C", 0.5, 0.3333, 0.3456], ["C", 0.6667, 0.6667, 0.3456], ["C", 0.8333, 0.0, 0.3456], ["C", 0.6667, 0.1667, 0.3456], ["C", 0.8333, 0.5, 0.3456], ["C", 0.0, 0.8333, 0.3456], ["C", 0.0, 0.3333, 0.3456], ["H", 0.1667, 0.6667, 0.3235], ["H", 0.3333, 0.0, 0.3235], ["H", 0.1667, 0.1667, 0.3235], ["H", 0.3333, 0.5, 0.3235], ["H", 0.5, 0.8333, 0.3235], ["H", 0.5, 0.3333, 0.3235], ["H", 0.6667, 0.6667, 0.3235], ["H", 0.8333, 0.0, 0.3235], ["H", 0.6667, 0.1667, 0.3235], ["H", 0.8333, 0.5, 0.3235], ["H", 0.0, 0.8333, 0.3235], ["H", 0.0, 0.3333, 0.3235], ["Si", 0.0033, 0.5068, 0.9972], ["Si", 0.1668, 0.8356, 0.9986], ["Si", 0.0005, 0.0003, 0.9974], ["Si", 0.1712, 0.3378, 0.9975], ["Si", 0.3328, 0.6704, 0.0014], ["Si", 0.3331, 0.1674, 0.0081], ["Si", 0.4996, 0.4997, 0.9994], ["Si", 0.657, 0.8291, 0.0005], ["Si", 0.504, 0.0046, 0.9974], ["Si", 0.6765, 0.342, 0.9991], ["Si", 0.833, 0.677, 0.9987], ["Si", 0.8347, 0.1685, 0.0069], ["C", 0.1653, 0.6691, 0.013], ["C", 0.3361, 0.001, 0.0125], ["C", 0.1652, 0.1683, 0.0122], ["C", 0.334, 0.5014, 0.0129], ["C", 0.4985, 0.8391, 0.0136], ["C", 0.5033, 0.3345, 0.0128], ["C", 0.6637, 0.6665, 0.0134], ["C", 0.8324, 0.9985, 0.012], ["C", 0.6683, 0.1703, 0.0127], ["C", 0.8384, 0.5086, 0.012], ["C", 0.0025, 0.8388, 0.0125], ["C", 0.0026, 0.3373, 0.0116], ["Si", 0.1653, 0.6668, 0.0518], ["Si", 0.3336, 0.9987, 0.0525], ["Si", 0.1656, 0.1667, 0.0524], ["Si", 0.3337, 0.5004, 0.0518], ["Si", 0.4996, 0.8343, 0.0522], ["Si", 0.5015, 0.3347, 0.0527], ["Si", 0.6657, 0.6663, 0.052], ["Si", 0.8331, 0.9986, 0.0523], ["Si", 0.6665, 0.1671, 0.0525], ["Si", 0.8351, 0.5025, 0.0513], ["Si", 0.0004, 0.8339, 0.0515], ["Si", 0.0012, 0.3354, 0.0521], ["C", 0.1667, 0.5, 0.065], ["C", 0.3333, 0.8333, 0.065], ["C", 0.1667, 1.0, 0.065], ["C", 0.3333, 0.3333, 0.065], ["C", 0.5, 0.6667, 0.065], ["C", 0.5, 0.1667, 0.065], ["C", 0.6667, 0.5, 0.065], ["C", 0.8333, 0.8333, 0.065], ["C", 0.6667, 1.0, 0.065], ["C", 0.8333, 0.3333, 0.065], ["C", 0.0, 0.6667, 0.065], ["C", 0.0, 0.1667, 0.065], ["Si", 0.1667, 0.5, 0.1042], ["Si", 0.3333, 0.8333, 0.1042], ["Si", 0.1667, 1.0, 0.1042], ["Si", 0.3333, 0.3333, 0.1042], ["Si", 0.5, 0.6667, 0.1042], ["Si", 0.5, 0.1667, 0.1042], ["Si", 0.6667, 0.5, 0.1042], ["Si", 0.8333, 0.8333, 0.1042], ["Si", 0.6667, 1.0, 0.1042], ["Si", 0.8333, 0.3333, 0.1042], ["Si", 0.0, 0.6667, 0.1042], ["Si", 0.0, 0.1667, 0.1042], ["C", 0.1667, 0.6667, 0.1173], ["C", 0.3333, 0.0, 0.1173], ["C", 0.1667, 0.1667, 0.1173], ["C", 0.3333, 0.5, 0.1173], ["C", 0.5, 0.8333, 0.1173], ["C", 0.5, 0.3333, 0.1173], ["C", 0.6667, 0.6667, 0.1173], ["C", 0.8333, 0.0, 0.1173], ["C", 0.6667, 0.1667, 0.1173], ["C", 0.8333, 0.5, 0.1173], ["C", 0.0, 0.8333, 0.1173], ["C", 0.0, 0.3333, 0.1173], ["Si", 0.1667, 0.6667, 0.1563], ["Si", 0.3333, 0.0, 0.1563], ["Si", 0.1667, 0.1667, 0.1563], ["Si", 0.3333, 0.5, 0.1563], ["Si", 0.5, 0.8333, 0.1563], ["Si", 0.5, 0.3333, 0.1563], ["Si", 0.6667, 0.6667, 0.1563], ["Si", 0.8333, 0.0, 0.1563], ["Si", 0.6667, 0.1667, 0.1563], ["Si", 0.8333, 0.5, 0.1563], ["Si", 0.0, 0.8333, 0.1563], ["Si", 0.0, 0.3333, 0.1563], ["C", 1.0, 0.5, 0.1692], ["C", 0.1667, 0.8333, 0.1692], ["C", 0.0, 0.0, 0.1692], ["C", 0.1667, 0.3333, 0.1692], ["C", 0.3333, 0.6667, 0.1692], ["C", 0.3333, 0.1667, 0.1692], ["C", 0.5, 0.5, 0.1692], ["C", 0.6667, 0.8333, 0.1692], ["C", 0.5, 1.0, 0.1692], ["C", 0.6667, 0.3333, 0.1692], ["C", 0.8333, 0.6667, 0.1692], ["C", 0.8333, 0.1667, 0.1692], ["Si", 1.0, 0.5, 0.2084], ["Si", 0.1667, 0.8333, 0.2084], ["Si", 0.0, 0.0, 0.2084], ["Si", 0.1667, 0.3333, 0.2084], ["Si", 0.3333, 0.6667, 0.2084], ["Si", 0.3333, 0.1667, 0.2084], ["Si", 0.5, 0.5, 0.2084], ["Si", 0.6667, 0.8333, 0.2084], ["Si", 0.5, 1.0, 0.2084], ["Si", 0.6667, 0.3333, 0.2084], ["Si", 0.8333, 0.6667, 0.2084], ["Si", 0.8333, 0.1667, 0.2084], ["C", 0.1667, 0.6667, 0.2215], ["C", 0.3333, 0.0, 0.2215], ["C", 0.1667, 0.1667, 0.2215], ["C", 0.3333, 0.5, 0.2215], ["C", 0.5, 0.8333, 0.2215], ["C", 0.5, 0.3333, 0.2215], ["C", 0.6667, 0.6667, 0.2215], ["C", 0.8333, 0.0, 0.2215], ["C", 0.6667, 0.1667, 0.2215], ["C", 0.8333, 0.5, 0.2215], ["C", 0.0, 0.8333, 0.2215], ["C", 0.0, 0.3333, 0.2215], ["H", 0.1667, 0.6667, 0.2436], ["H", 0.3333, 0.0, 0.2436], ["H", 0.1667, 0.1667, 0.2436], ["H", 0.3333, 0.5, 0.2436], ["H", 0.5, 0.8333, 0.2436], ["H", 0.5, 0.3333, 0.2436], ["H", 0.6667, 0.6667, 0.2436], ["H", 0.8333, 0.0, 0.2436], ["H", 0.6667, 0.1667, 0.2436], ["H", 0.8333, 0.5, 0.2436], ["H", 0.0, 0.8333, 0.2436], ["H", 0.0, 0.3333, 0.2436], ["O", 0.9896, 0.4896, 0.601], ["O", 0.5136, 0.0266, 0.9644], ["Sc", 0.554, 0.494, 0.6415], ["Sr", 0.1258, 0.9523, 0.9212], ["Sc", 0.843, 0.486, 0.6295], ["O", 0.8066, 0.8055, 0.7089], ["Sr", 0.27, 0.7568, 0.7326], ["O", 0.9936, 0.0022, 0.9641], ["Sr", 0.3243, 0.2186, 0.7848], ["Sc", 0.2123, 0.7104, 0.9379], ["Sc", 0.4037, 0.73, 0.8834], ["Sr", 0.2238, 0.1877, 0.6344], ["O", 0.8284, 0.7033, 0.966], ["O", 0.0299, 0.6517, 0.6495], ["O", 0.8893, 0.8752, 0.9034], ["O", 0.7758, 0.315, 0.6554], ["O", 0.2227, 0.6406, 0.7811], ["Sc", 0.2597, 0.055, 0.7269], ["O", 0.1152, 0.3003, 0.6669], ["O", 0.0981, 0.2391, 0.8653], ["O", 0.3204, 0.176, 0.9035], ["O", 0.4934, 0.4829, 0.9658], ["O", 0.4319, 0.6437, 0.7315], ["O", 0.3679, 0.2701, 0.8374], ["Sr", 0.3469, 0.3874, 0.8825], ["O", 0.0837, 0.0633, 0.8079], ["Sr", 0.8855, 0.63, 0.6961], ["O", 0.6174, 0.2039, 0.9088], ["O", 0.9964, 0.9874, 0.6029], ["O", 0.0429, 0.9476, 0.6589], ["O", 0.2942, 0.5628, 0.9151], ["O", 0.0144, 0.511, 0.9635], ["O", 0.203, 0.338, 0.7659], ["O", 0.5122, 0.9935, 0.8161], ["Sc", 0.9178, 0.856, 0.8129], ["O", 0.2551, 0.9634, 0.7616], ["O", 0.9513, 0.6866, 0.8114], ["Sc", 0.6261, 0.3346, 0.7461], ["O", 0.4953, 0.5176, 0.6028], ["O", 0.8042, 0.1668, 0.5999], ["O", 0.6353, 0.8168, 0.9674], ["O", 0.8808, 0.2782, 0.8006], ["O", 0.6108, 0.7283, 0.9169], ["O", 0.0596, 0.6981, 0.9145], ["Sc", 0.5891, 0.0125, 0.9217], ["Sr", 0.4308, 0.0593, 0.8665], ["Sr", 0.2457, 0.8443, 0.8069], ["Sr", 0.9631, 0.1356, 0.7712], ["O", 0.1823, 0.8469, 0.9654], ["O", 0.1712, 0.3329, 0.9648], ["Sr", 0.5552, 0.1849, 0.6866], ["O", 0.4291, 0.2587, 0.7288], ["Sr", 0.846, 0.0606, 0.8755], ["O", 0.3309, 0.6789, 0.6019], ["Sr", 0.0768, 0.4192, 0.8374], ["O", 0.714, 0.2427, 0.7257], ["O", 0.1526, 0.3193, 0.6027], ["Sc", 0.7091, 0.7153, 0.8814], ["O", 0.8016, 0.0698, 0.9269], ["O", 0.9358, 0.3925, 0.8807], ["Sr", 0.0325, 0.3359, 0.927], ["O", 0.8005, 0.8394, 0.8466], ["Sr", 0.5707, 0.799, 0.8208], ["Sc", 0.5053, 0.7514, 0.6252], ["O", 0.0996, 0.1019, 0.7226], ["Sr", 0.8956, 0.0995, 0.6354], ["Sc", 0.1703, 0.1194, 0.8457], ["Sr", 0.1582, 0.4939, 0.6344], ["Sc", 0.8039, 0.8885, 0.9393], ["Sr", 0.595, 0.8179, 0.691], ["O", 0.838, 0.6578, 0.5999], ["O", 0.7577, 0.598, 0.6515], ["Sc", 0.7389, 0.3514, 0.8801], ["O", 0.0473, 0.5601, 0.7207], ["O", 0.5032, 0.9067, 0.6481], ["Sc", 0.9716, 0.8026, 0.6264], ["O", 0.2567, 0.685, 0.8541], ["O", 0.5959, 0.3062, 0.7871], ["Sr", 0.6808, 0.7003, 0.7523], ["O", 0.583, 0.9387, 0.8801], ["O", 0.4432, 0.3135, 0.6635], ["O", 0.8138, 0.0488, 0.6834], ["O", 0.3718, 0.8613, 0.9148], ["Sr", 0.2555, 0.865, 0.6523], ["O", 0.1562, 0.8425, 0.6032], ["O", 0.6553, 0.277, 0.8445], ["Sr", 0.8316, 0.5454, 0.9346], ["Sr", 0.4578, 0.223, 0.9436], ["Sr", 0.0302, 0.6898, 0.8659], ["Sc", 0.9549, 0.9901, 0.6934], ["Sr", 0.9259, 0.3149, 0.6958], ["O", 0.3214, 0.9567, 0.6992], ["Sr", 0.956, 0.5213, 0.7699], ["O", 0.7638, 0.5386, 0.743], ["O", 0.4728, 0.6165, 0.6572], ["O", 0.3692, 0.1552, 0.6017], ["Sr", 0.587, 0.1341, 0.6199], ["Sr", 0.3119, 0.3793, 0.7015], ["O", 0.3353, 0.6764, 0.9681], ["Sc", 0.6666, 0.1934, 0.8086], ["O", 0.678, 0.849, 0.6019], ["O", 0.7899, 0.8808, 0.7871], ["O", 0.5095, 0.6294, 0.863], ["O", 0.4973, 0.5737, 0.7922], ["Sc", 0.3316, 0.5434, 0.7685], ["O", 0.6833, 0.3484, 0.9664], ["O", 0.1728, 0.9395, 0.8542], ["Sc", 0.4579, 0.6244, 0.9441], ["O", 0.7402, 0.5427, 0.8824], ["O", 0.6761, 0.3637, 0.601], ["Sr", 0.6062, 0.4747, 0.8249]]}, "structure_after_r2scan": {"lattice_angstrom": [[9.228, 5.328, 0.0], [-9.228, 5.328, 0.0], [0.0, 0.0, 48.326]], "sites_fractional": [["Si", 0.995, 0.495, 0.5678], ["Si", 0.1627, 0.8309, 0.5688], ["Si", 0.9988, 0.9966, 0.5685], ["Si", 0.1629, 0.3284, 0.5685], ["Si", 0.3254, 0.6622, 0.5676], ["Si", 0.3398, 0.1676, 0.5683], ["Si", 0.4972, 0.5042, 0.5683], ["Si", 0.6711, 0.8363, 0.5682], ["Si", 0.4968, 0.9974, 0.558], ["Si", 0.6647, 0.3423, 0.5678], ["Si", 0.8311, 0.6633, 0.567], ["Si", 0.8296, 0.1666, 0.5675], ["C", 0.1626, 0.6655, 0.5549], ["C", 0.3292, 0.9964, 0.5538], ["C", 0.168, 0.1635, 0.5554], ["C", 0.3291, 0.4987, 0.5546], ["C", 0.4987, 0.83, 0.5546], ["C", 0.4987, 0.3377, 0.5544], ["C", 0.666, 0.6682, 0.5546], ["C", 0.834, 0.0015, 0.5547], ["C", 0.6624, 0.1694, 0.5542], ["C", 0.8321, 0.4989, 0.5536], ["C", 0.9984, 0.8315, 0.5544], ["C", 0.9975, 0.3306, 0.5543], ["Si", 0.165, 0.6657, 0.5156], ["Si", 0.3312, 0.9991, 0.5143], ["Si", 0.167, 0.1663, 0.516], ["Si", 0.3319, 0.499, 0.5156], ["Si", 0.4998, 0.8316, 0.5144], ["Si", 0.4997, 0.335, 0.5155], ["Si", 0.667, 0.667, 0.5155], ["Si", 0.8345, 0.0002, 0.5156], ["Si", 0.6667, 0.1684, 0.5143], ["Si", 0.833, 0.4999, 0.5151], ["Si", 0.9996, 0.8326, 0.5155], ["Si", 0.0001, 0.3327, 0.5155], ["C", 0.1667, 0.5, 0.5021], ["C", 0.3333, 0.8333, 0.5021], ["C", 0.1667, 1.0, 0.5021], ["C", 0.3333, 0.3333, 0.5021], ["C", 0.5, 0.6667, 0.5021], ["C", 0.5, 0.1667, 0.5021], ["C", 0.6667, 0.5, 0.5021], ["C", 0.8333, 0.8333, 0.5021], ["C", 0.6667, 1.0, 0.5021], ["C", 0.8333, 0.3333, 0.5021], ["C", 0.0, 0.6667, 0.5021], ["C", 0.0, 0.1667, 0.5021], ["Si", 0.1667, 0.5, 0.4629], ["Si", 0.3333, 0.8333, 0.4629], ["Si", 0.1667, 1.0, 0.4629], ["Si", 0.3333, 0.3333, 0.4629], ["Si", 0.5, 0.6667, 0.4629], ["Si", 0.5, 0.1667, 0.4629], ["Si", 0.6667, 0.5, 0.4629], ["Si", 0.8333, 0.8333, 0.4629], ["Si", 0.6667, 1.0, 0.4629], ["Si", 0.8333, 0.3333, 0.4629], ["Si", 0.0, 0.6667, 0.4629], ["Si", 0.0, 0.1667, 0.4629], ["C", 0.1667, 0.6667, 0.4498], ["C", 0.3333, 0.0, 0.4498], ["C", 0.1667, 0.1667, 0.4498], ["C", 0.3333, 0.5, 0.4498], ["C", 0.5, 0.8333, 0.4498], ["C", 0.5, 0.3333, 0.4498], ["C", 0.6667, 0.6667, 0.4498], ["C", 0.8333, 0.0, 0.4498], ["C", 0.6667, 0.1667, 0.4498], ["C", 0.8333, 0.5, 0.4498], ["C", 0.0, 0.8333, 0.4498], ["C", 0.0, 0.3333, 0.4498], ["Si", 0.1667, 0.6667, 0.4108], ["Si", 0.3333, 0.0, 0.4108], ["Si", 0.1667, 0.1667, 0.4108], ["Si", 0.3333, 0.5, 0.4108], ["Si", 0.5, 0.8333, 0.4108], ["Si", 0.5, 0.3333, 0.4108], ["Si", 0.6667, 0.6667, 0.4108], ["Si", 0.8333, 0.0, 0.4108], ["Si", 0.6667, 0.1667, 0.4108], ["Si", 0.8333, 0.5, 0.4108], ["Si", 0.0, 0.8333, 0.4108], ["Si", 0.0, 0.3333, 0.4108], ["C", 1.0, 0.5, 0.3979], ["C", 0.1667, 0.8333, 0.3979], ["C", 0.0, 0.0, 0.3979], ["C", 0.1667, 0.3333, 0.3979], ["C", 0.3333, 0.6667, 0.3979], ["C", 0.3333, 0.1667, 0.3979], ["C", 0.5, 0.5, 0.3979], ["C", 0.6667, 0.8333, 0.3979], ["C", 0.5, 1.0, 0.3979], ["C", 0.6667, 0.3333, 0.3979], ["C", 0.8333, 0.6667, 0.3979], ["C", 0.8333, 0.1667, 0.3979], ["Si", 1.0, 0.5, 0.3587], ["Si", 0.1667, 0.8333, 0.3587], ["Si", 0.0, 0.0, 0.3587], ["Si", 0.1667, 0.3333, 0.3587], ["Si", 0.3333, 0.6667, 0.3587], ["Si", 0.3333, 0.1667, 0.3587], ["Si", 0.5, 0.5, 0.3587], ["Si", 0.6667, 0.8333, 0.3587], ["Si", 0.5, 1.0, 0.3587], ["Si", 0.6667, 0.3333, 0.3587], ["Si", 0.8333, 0.6667, 0.3587], ["Si", 0.8333, 0.1667, 0.3587], ["C", 0.1667, 0.6667, 0.3456], ["C", 0.3333, 0.0, 0.3456], ["C", 0.1667, 0.1667, 0.3456], ["C", 0.3333, 0.5, 0.3456], ["C", 0.5, 0.8333, 0.3456], ["C", 0.5, 0.3333, 0.3456], ["C", 0.6667, 0.6667, 0.3456], ["C", 0.8333, 0.0, 0.3456], ["C", 0.6667, 0.1667, 0.3456], ["C", 0.8333, 0.5, 0.3456], ["C", 0.0, 0.8333, 0.3456], ["C", 0.0, 0.3333, 0.3456], ["H", 0.1667, 0.6667, 0.3235], ["H", 0.3333, 0.0, 0.3235], ["H", 0.1667, 0.1667, 0.3235], ["H", 0.3333, 0.5, 0.3235], ["H", 0.5, 0.8333, 0.3235], ["H", 0.5, 0.3333, 0.3235], ["H", 0.6667, 0.6667, 0.3235], ["H", 0.8333, 0.0, 0.3235], ["H", 0.6667, 0.1667, 0.3235], ["H", 0.8333, 0.5, 0.3235], ["H", 0.0, 0.8333, 0.3235], ["H", 0.0, 0.3333, 0.3235], ["Si", 0.0049, 0.5037, 0.9972], ["Si", 0.1693, 0.8316, 0.9981], ["Si", 0.0038, 0.9976, 0.9975], ["Si", 0.1711, 0.3344, 0.9971], ["Si", 0.334, 0.6669, 0.0016], ["Si", 0.3344, 0.1665, 0.0079], ["Si", 0.4999, 0.4969, 0.9996], ["Si", 0.6591, 0.8276, 0.0001], ["Si", 0.5076, 0.0006, 0.9976], ["Si", 0.674, 0.3375, 0.9987], ["Si", 0.8342, 0.6729, 0.9984], ["Si", 0.8361, 0.1672, 0.0063], ["C", 0.1671, 0.6667, 0.013], ["C", 0.3378, 0.9999, 0.0118], ["C", 0.1663, 0.1661, 0.0124], ["C", 0.3343, 0.4983, 0.013], ["C", 0.5002, 0.8356, 0.0137], ["C", 0.5038, 0.3327, 0.0131], ["C", 0.6658, 0.665, 0.0131], ["C", 0.8343, 0.9974, 0.0116], ["C", 0.6695, 0.1684, 0.0128], ["C", 0.8377, 0.5046, 0.0115], ["C", 0.0041, 0.8349, 0.0122], ["C", 0.0037, 0.3351, 0.0118], ["Si", 0.1653, 0.6663, 0.0516], ["Si", 0.3337, 0.9987, 0.0522], ["Si", 0.1659, 0.1664, 0.0523], ["Si", 0.3335, 0.4996, 0.0517], ["Si", 0.5, 0.8338, 0.0521], ["Si", 0.5014, 0.3343, 0.0527], ["Si", 0.6659, 0.6661, 0.0517], ["Si", 0.8331, 0.9984, 0.0521], ["Si", 0.6669, 0.1669, 0.0523], ["Si", 0.8349, 0.5016, 0.0509], ["Si", 0.0007, 0.8329, 0.0512], ["Si", 0.0012, 0.335, 0.0519], ["C", 0.1667, 0.5, 0.065], ["C", 0.3333, 0.8333, 0.065], ["C", 0.1667, 1.0, 0.065], ["C", 0.3333, 0.3333, 0.065], ["C", 0.5, 0.6667, 0.065], ["C", 0.5, 0.1667, 0.065], ["C", 0.6667, 0.5, 0.065], ["C", 0.8333, 0.8333, 0.065], ["C", 0.6667, 1.0, 0.065], ["C", 0.8333, 0.3333, 0.065], ["C", 0.0, 0.6667, 0.065], ["C", 0.0, 0.1667, 0.065], ["Si", 0.1667, 0.5, 0.1042], ["Si", 0.3333, 0.8333, 0.1042], ["Si", 0.1667, 1.0, 0.1042], ["Si", 0.3333, 0.3333, 0.1042], ["Si", 0.5, 0.6667, 0.1042], ["Si", 0.5, 0.1667, 0.1042], ["Si", 0.6667, 0.5, 0.1042], ["Si", 0.8333, 0.8333, 0.1042], ["Si", 0.6667, 1.0, 0.1042], ["Si", 0.8333, 0.3333, 0.1042], ["Si", 0.0, 0.6667, 0.1042], ["Si", 0.0, 0.1667, 0.1042], ["C", 0.1667, 0.6667, 0.1173], ["C", 0.3333, 0.0, 0.1173], ["C", 0.1667, 0.1667, 0.1173], ["C", 0.3333, 0.5, 0.1173], ["C", 0.5, 0.8333, 0.1173], ["C", 0.5, 0.3333, 0.1173], ["C", 0.6667, 0.6667, 0.1173], ["C", 0.8333, 0.0, 0.1173], ["C", 0.6667, 0.1667, 0.1173], ["C", 0.8333, 0.5, 0.1173], ["C", 0.0, 0.8333, 0.1173], ["C", 0.0, 0.3333, 0.1173], ["Si", 0.1667, 0.6667, 0.1563], ["Si", 0.3333, 0.0, 0.1563], ["Si", 0.1667, 0.1667, 0.1563], ["Si", 0.3333, 0.5, 0.1563], ["Si", 0.5, 0.8333, 0.1563], ["Si", 0.5, 0.3333, 0.1563], ["Si", 0.6667, 0.6667, 0.1563], ["Si", 0.8333, 0.0, 0.1563], ["Si", 0.6667, 0.1667, 0.1563], ["Si", 0.8333, 0.5, 0.1563], ["Si", 0.0, 0.8333, 0.1563], ["Si", 0.0, 0.3333, 0.1563], ["C", 1.0, 0.5, 0.1692], ["C", 0.1667, 0.8333, 0.1692], ["C", 0.0, 0.0, 0.1692], ["C", 0.1667, 0.3333, 0.1692], ["C", 0.3333, 0.6667, 0.1692], ["C", 0.3333, 0.1667, 0.1692], ["C", 0.5, 0.5, 0.1692], ["C", 0.6667, 0.8333, 0.1692], ["C", 0.5, 1.0, 0.1692], ["C", 0.6667, 0.3333, 0.1692], ["C", 0.8333, 0.6667, 0.1692], ["C", 0.8333, 0.1667, 0.1692], ["Si", 1.0, 0.5, 0.2084], ["Si", 0.1667, 0.8333, 0.2084], ["Si", 0.0, 0.0, 0.2084], ["Si", 0.1667, 0.3333, 0.2084], ["Si", 0.3333, 0.6667, 0.2084], ["Si", 0.3333, 0.1667, 0.2084], ["Si", 0.5, 0.5, 0.2084], ["Si", 0.6667, 0.8333, 0.2084], ["Si", 0.5, 1.0, 0.2084], ["Si", 0.6667, 0.3333, 0.2084], ["Si", 0.8333, 0.6667, 0.2084], ["Si", 0.8333, 0.1667, 0.2084], ["C", 0.1667, 0.6667, 0.2215], ["C", 0.3333, 0.0, 0.2215], ["C", 0.1667, 0.1667, 0.2215], ["C", 0.3333, 0.5, 0.2215], ["C", 0.5, 0.8333, 0.2215], ["C", 0.5, 0.3333, 0.2215], ["C", 0.6667, 0.6667, 0.2215], ["C", 0.8333, 0.0, 0.2215], ["C", 0.6667, 0.1667, 0.2215], ["C", 0.8333, 0.5, 0.2215], ["C", 0.0, 0.8333, 0.2215], ["C", 0.0, 0.3333, 0.2215], ["H", 0.1667, 0.6667, 0.2436], ["H", 0.3333, 0.0, 0.2436], ["H", 0.1667, 0.1667, 0.2436], ["H", 0.3333, 0.5, 0.2436], ["H", 0.5, 0.8333, 0.2436], ["H", 0.5, 0.3333, 0.2436], ["H", 0.6667, 0.6667, 0.2436], ["H", 0.8333, 0.0, 0.2436], ["H", 0.6667, 0.1667, 0.2436], ["H", 0.8333, 0.5, 0.2436], ["H", 0.0, 0.8333, 0.2436], ["H", 0.0, 0.3333, 0.2436], ["O", 0.9856, 0.4852, 0.601], ["O", 0.5244, 0.0153, 0.9646], ["Sc", 0.5345, 0.4477, 0.6385], ["Sr", 0.1253, 0.926, 0.9234], ["Sc", 0.8349, 0.4675, 0.6306], ["O", 0.8157, 0.7766, 0.7098], ["Sr", 0.2644, 0.7091, 0.7289], ["O", 0.0021, 0.9944, 0.9642], ["Sr", 0.3139, 0.1867, 0.7954], ["Sc", 0.2182, 0.6899, 0.9367], ["Sc", 0.4268, 0.7123, 0.8841], ["Sr", 0.2023, 0.1647, 0.6327], ["O", 0.831, 0.6948, 0.9653], ["O", 0.0192, 0.6423, 0.6488], ["O", 0.8945, 0.839, 0.905], ["O", 0.7719, 0.2887, 0.6552], ["O", 0.2345, 0.6246, 0.776], ["Sc", 0.2476, 0.0377, 0.7314], ["O", 0.0996, 0.2724, 0.6654], ["O", 0.1182, 0.2193, 0.8806], ["O", 0.3167, 0.1191, 0.8966], ["O", 0.4946, 0.4801, 0.9661], ["O", 0.425, 0.5954, 0.73], ["O", 0.3635, 0.2789, 0.8425], ["Sr", 0.383, 0.3783, 0.8891], ["O", 0.0549, 0.0821, 0.8257], ["Sr", 0.8721, 0.5886, 0.697], ["O", 0.6347, 0.1752, 0.9083], ["O", 0.9922, 0.9809, 0.6023], ["O", 0.037, 0.9307, 0.6579], ["O", 0.3023, 0.5491, 0.9155], ["O", 0.0179, 0.5079, 0.9637], ["O", 0.2017, 0.3205, 0.7813], ["O", 0.5305, 0.973, 0.8139], ["Sc", 0.9603, 0.8506, 0.8187], ["O", 0.2279, 0.9642, 0.7688], ["O", 0.9721, 0.6665, 0.812], ["Sc", 0.6159, 0.3091, 0.7479], ["O", 0.4972, 0.5218, 0.6019], ["O", 0.7994, 0.162, 0.6001], ["O", 0.6404, 0.816, 0.9668], ["O", 0.8808, 0.2586, 0.7998], ["O", 0.6147, 0.7151, 0.9168], ["O", 0.0697, 0.6798, 0.9124], ["Sc", 0.6115, 0.9861, 0.9208], ["Sr", 0.4372, 0.0047, 0.8646], ["Sr", 0.2649, 0.819, 0.805], ["Sr", 0.9653, 0.1118, 0.7748], ["O", 0.1888, 0.8371, 0.9648], ["O", 0.1683, 0.3245, 0.9645], ["Sr", 0.5375, 0.1508, 0.689], ["O", 0.4253, 0.2352, 0.7276], ["Sr", 0.8681, 0.024, 0.8743], ["O", 0.3258, 0.6677, 0.6015], ["Sr", 0.0961, 0.3344, 0.8328], ["O", 0.6996, 0.2151, 0.7266], ["O", 0.1564, 0.3182, 0.6018], ["Sc", 0.7166, 0.6828, 0.8833], ["O", 0.8212, 0.0475, 0.925], ["O", 0.9474, 0.3772, 0.8748], ["Sr", 0.0453, 0.3117, 0.9215], ["O", 0.8097, 0.7897, 0.8485], ["Sr", 0.5982, 0.7881, 0.8228], ["Sc", 0.4953, 0.7187, 0.625], ["O", 0.0975, 0.095, 0.7224], ["Sr", 0.8678, 0.0677, 0.6357], ["Sc", 0.1976, 0.1072, 0.8585], ["Sr", 0.147, 0.4747, 0.6348], ["Sc", 0.8128, 0.8659, 0.9403], ["Sr", 0.5956, 0.7626, 0.6907], ["O", 0.8317, 0.6524, 0.6006], ["O", 0.7259, 0.545, 0.6537], ["Sc", 0.7455, 0.3223, 0.8788], ["O", 0.0397, 0.5197, 0.7184], ["O", 0.4892, 0.8728, 0.649], ["Sc", 0.9822, 0.7959, 0.6247], ["O", 0.3068, 0.7162, 0.8539], ["O", 0.5836, 0.2818, 0.7889], ["Sr", 0.7058, 0.6875, 0.7559], ["O", 0.6075, 0.9178, 0.8793], ["O", 0.4262, 0.2643, 0.6605], ["O", 0.8013, 0.0068, 0.6838], ["O", 0.3917, 0.8412, 0.9155], ["Sr", 0.2483, 0.8494, 0.656], ["O", 0.1635, 0.8421, 0.6027], ["O", 0.6397, 0.246, 0.8451], ["Sr", 0.8392, 0.5304, 0.9348], ["Sr", 0.4672, 0.1756, 0.9396], ["Sr", 0.057, 0.6536, 0.8625], ["Sc", 0.9541, 0.9649, 0.6937], ["Sr", 0.9119, 0.2739, 0.6969], ["O", 0.2972, 0.9276, 0.7036], ["Sr", 0.9597, 0.4992, 0.7722], ["O", 0.7648, 0.5105, 0.7448], ["O", 0.4525, 0.5706, 0.656], ["O", 0.3677, 0.1585, 0.6009], ["Sr", 0.577, 0.1211, 0.6212], ["Sr", 0.3092, 0.351, 0.698], ["O", 0.338, 0.6695, 0.9684], ["Sc", 0.6698, 0.1779, 0.809], ["O", 0.6679, 0.8443, 0.602], ["O", 0.8296, 0.8653, 0.7905], ["O", 0.5193, 0.6041, 0.8639], ["O", 0.5156, 0.5749, 0.7927], ["Sc", 0.3415, 0.5189, 0.7699], ["O", 0.6717, 0.3372, 0.9658], ["O", 0.1764, 0.9196, 0.8441], ["Sc", 0.4641, 0.6218, 0.945], ["O", 0.7169, 0.4942, 0.8868], ["O", 0.6669, 0.3539, 0.6017], ["Sr", 0.6073, 0.4628, 0.8271]]}, "definitions": "The barrier for holes is the channel's valence edge less the insulator's, and that for electrons is the insulator's conduction edge less the channel's. By our own rule, the glass's valence edge passes over one filled level for every 20 anions, which in oxides usually puts it 0.2 to 0.7 eV under the highest, and with nitrogen can put it further. Its conduction edge passes over up to as many empty levels that are spread over fewer than ten atoms.", "run_times": ["r²SCAN and HSE06 on the channel's crystal (8 atoms): 8 s on 16 vCPUs (Intel Xeon).", "melt, quench and vibrations of the glass with PET-MAD, 6 runs (99 atoms): 781 to 2,694 s each on 4 vCPUs (AMD EPYC, Intel Xeon).", "r²SCAN relaxation of the glass in the DFT code, 6 runs (99 atoms): 149 to 707 s each on 16 vCPUs (AMD EPYC, Intel Xeon).", "levels of the glass in the DFT code, once with HSE06 and twice with dielectric-dependent PBE0, 6 runs (99 atoms): 249 to 1,090 s each on 16 vCPUs (AMD EPYC, Intel Xeon).", "melt and quench of the insulator on the channel with PET-MAD, 10 runs (279 atoms): 1,026 to 2,203 s each on 16 vCPUs (AMD EPYC).", "r²SCAN relaxation of the stack in the DFT code, 10 runs (375 atoms): 272 to 489 s each on 16 vCPUs (AMD EPYC, Intel Xeon)."]}